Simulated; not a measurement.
{"formula": "Ga2Se2S", "space_group": "Cc", "property": "spin–orbit splittings at the band edges", "method": {"name": "r²SCAN with spin–orbit coupling", "program": "dft", "known_error": "In our tests on 11 semiconductors with no atom heavier than tellurium, r²SCAN's split-off energies were typically 5% under the measured ones (in Carrier and Wei, arXiv:cond-mat/0403409), while its gaps are usually too narrow, and its spin splittings have had only one test against measurement (Sakano et al., arXiv:1205.3005)."}, "notes": ["The bands, and so the gap, were made self-consistent with spin–orbit coupling, with no atom moved.", "Coordinates of k are in the reciprocal axes of the conventional cell.", "The remaining notes are on the crystal's structure and ground state.", "The gap in r²SCAN is typically 20 to 30% too narrow, by our tests."], "structure": {"cell": {"a": 11.568, "b": 6.802, "c": 7.22, "beta": 120.88}, "sites": [["Ga", "4a", 0, 0.061, 0], ["Ga", "4a", 0.1659, 0.4024, 0.4962], ["Se", "4a", 0.0278, 0.4108, 0.1043], ["Se", "4a", 0.209, 0.0944, 0.6601], ["S", "4a", 0.3668, 0.4253, 0.1241]], "relaxed_in": "r²SCAN", "starting_structure": "a calculated one from the Open Quantum Materials Database"}, "values": {"r²SCAN_gap_without_the_coupling_eV": 1.63, "r²SCAN_gap_with_the_coupling_eV": 1.62, "valence_top_at": "near k = (0, 0.21, 0)", "conduction_bottom_at": "Γ", "valence_spin_splitting_meV": 11, "conduction_spin_splitting_meV": 0, "conduction_spin_splitting_coefficient_α_eV_Å": 0.1}, "ground_state": {"method": "r²SCAN", "program": "dft", "energy_above_hull_meV_per_atom": 8, "magnetic_order": "none"}, "notes_on_the_results": {"notes": ["Without the coupling, neither edge is a threefold level that lies clear of the other bands, so no split-off energy is given.", "Spins at the valence edge: the band's two branches lie 11 meV apart. The edge lies 0.193 Å⁻¹ from Γ, where time reversal makes them meet, and 12 meV higher than the band there. That is more than the splitting, so the edge has been moved by something else, and no linear coefficient describes it. Close to Γ the band's branches part by 2αk, with α of 0.08 eV Å roughly along [3 0 2], under 0.05 along [0 1 0], and next to nothing at right angles to both, which doesn't count as the edge's.", "Spins at the conduction edge: the band's two branches lie within 1 meV of each other. Near Γ they part by 2αk, with a linear coefficient α of 0.10 eV Å roughly across [1 0 3] and next to nothing along it. The spins circle round the point at right angles to k, in Rashba's pattern. Their component along any one axis makes up at most 54% of their squared length, with each direction of k weighted by its splitting squared. Rashba's pattern makes up 94% of the spins' squared length, with the same weights."]}, "run_times": {"this_property": ["r²SCAN+SOC single point with band energies (10 atoms, 48 k-points, with a search for the band edges over many further k-points): 46 s on 16 vCPUs (AMD EPYC)."]}}